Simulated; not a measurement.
{"formula": "NbCr2", "space_group": "Fd-3m", "property": "orbital make-up of the electronic states", "method": {"name": "r²SCAN, with Löwdin's projections of the states", "program": "our DFT code", "known_error": "In our tests on 61 crystals, our DFT code and VASP agreed within 0.05 eV on a centre and 1 point on a share nine times in ten, but another choice of orbitals often changes a share by 10 to 60% of itself, and typically moves a centre by 0.1 eV, or by 0.3 for an early metal's d and 0.7 for a metal's p."}, "notes": ["Our DFT code projects the states on free atoms' orbitals, made orthogonal by Löwdin's method, and our own script averages over energy, so counts and shares are approximate.", "A shell's centre is the mean energy of the middle 80% of its filled states, over all its element's atoms, and its marks are the means around their 10% and 90% points. Its count includes its share of the bonds, so a formally empty shell has one too.", "Energies are from the Fermi level, and states are counted down to −17 eV. A shell may have gaps between its marks, so its centre is a mean and needn't be a level. Weight in a distant band can pull a mark far out, and the centre too.", "Densities of states are of both spins, and are converged to about 5%, except beside narrow peaks and in dips. Those at the Fermi level are averaged over about 0.1 eV, so beside a steep edge they take in its tail.", "The rest of the states lies in shells that aren't named, such as most elements' outer s, or in no orbital, as between the atoms. Most metals' empty p shells aren't projected on, so their neighbours' counts and shares take in part of that weight.", "The remaining notes are on the crystal's structure and ground state.", "r²SCAN puts the magnetic metals Cr, Fe and Co too low in energy beside many of their compounds, so one that has been made can seem unstable, most of all where that element is among its competing phases."], "values": {"filled_shells": {"Nb 4d": {"electrons_per_atom": 4.1, "centre_eV": -2.4, "lower_mark_eV": -4.2, "upper_mark_eV": -1.0}, "Cr 3d": {"electrons_per_atom": 5.2, "centre_eV": -2.13, "lower_mark_eV": -3.9, "upper_mark_eV": -0.8}}, "states_at_the_fermi_level_per_eV_per_atom": 0.99, "mean_states_per_eV_per_atom_in_ranges_from_the_fermi_level": {"−1.5 to 0 eV": 0.94, "−0.3 to 0 eV": 0.68, "0 to 0.3 eV": 1.33, "0 to 1.5 eV": 1.36}, "shares_at_the_fermi_level_percent": {"Cr 3d": 68, "Nb 4d": 26, "the rest": 6}, "states_at_the_fermi_level_per_eV_per_atom_of_its_element": {"Nb 4d": 0.76, "Cr 3d": 1.01}}, "structure": {"origin_choice": 2, "cell": {"a": 6.914}, "sites": [["Nb", "8a", 0.125, 0.125, 0.125], ["Cr", "16d", 0.5, 0.5, 0.5]], "relaxed_in": "r²SCAN", "starting_structure": "a measured one from the Crystallography Open Database"}, "ground_state": {"method": "r²SCAN", "program": "our DFT code", "energy_above_hull_meV_per_atom": 151, "magnetic_order": "none"}, "notes_on_the_results": {"notes": ["Within 1.5 eV of the Fermi level the density of states, per eV and atom and averaged over about 0.1 eV, is highest (1.88) at +1.25 eV. Within 1.5 eV of the Fermi level it is lowest (0.41) at −0.75 eV."]}, "run_times": {"this_property": ["Our DFT code, r²SCAN single point with density of states (6 atoms, 9×9×9 k-mesh, 17×17×17 k-mesh for the density of states): 35 s on 4 vCPUs (Intel Xeon)."]}}